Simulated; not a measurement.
{"formula": "CsOsO4", "space_group": "I4_1/a", "property": "Mössbauer parameters", "of": {"nucleus": "189Os"}, "method": {"name": "r²SCAN", "program": "dft", "known_error": "These runs use the DFT code's usual PAW data, as the ground state did."}, "notes": ["The parameters are for atoms at rest. Velocities are for the γ ray of 36.2 keV. The coupling is eQVzz, for the ground level's tabulated quadrupole moment Q of +860 mb (Stone, IAEA, INDC(NDS)-0833, 2021).", "The hyperfine field rests on the calculated magnetic order, leaves out its orbital and dipolar parts, which can be as large, and isn't given as a value. It has hardly been tested at this nucleus, and may be several times off.", "The isomer shift is against a source of ¹⁸⁹Ir, from the density at the nucleus by a straight line that is fitted to the measured shifts of 5 sites. So few sites, none of them in an alloy, make the known error itself unsure, and three of them are complex ions, which we calculated in salts of our own choice. We haven't compared this nucleus's calculated couplings with measured ones.", "Spin–orbit coupling is left out, which can move the gradients at and beside Os. In our tests it moved some heavy elements' by next to nothing, and Bi's in Bi₂Se₃ by over half.", "The gradients are those of the magnetic state, whose order, uneven filling of the orbitals or slight distortion can give a site a gradient or an asymmetry that the structure's symmetry forbids.", "The gradient at Os depends on how its open d shell is filled, which spin–orbit coupling, left out here, can change. In our tests on four salts of Fe with nearly degenerate d orbitals, the splittings were mostly 1.6 to 3 times too large.", "The remaining notes are on the crystal's structure and ground state.", "r²SCAN can choose the wrong magnetic order, or give one to a crystal that really has none."], "caution": "The crystal's structure or ground state is in some doubt; see the notes after the results.", "structure": {"origin_choice": 2, "cell": {"a": 6.109, "c": 13.887}, "sites": [["Cs", "4a", 0, 0.25, 0.125], ["Os", "4b", 0, 0.25, 0.625], ["O", "16f", 0.0898, 0.0222, 0.6892]], "relaxed_in": "r²SCAN", "starting_structure": "a calculated one, made by putting other elements into a structure from the Materials Project or the Crystallography Open Database and relaxing it with the learned potential PET-OMat"}, "values": {"sites": {"Os": {"isomer_shift_mm_per_s": -2.74, "quadrupole_coupling_mm_per_s": -9.11, "Vzz_1e21_V_per_m2": -12.8, "asymmetry": 0, "Vzz_axis": "along c", "contact_hyperfine_field_T": null}}}, "ground_state": {"method": "r²SCAN", "program": "dft", "energy_above_hull_meV_per_atom": 0, "magnetic_order": "antiferromagnetic"}, "notes_on_the_results": {"notes": ["At Os the calculation gives a contact hyperfine field of size 4.0 T.", "By Löwdin's projections in the DFT code, Os's d orbitals hold 5.55 electrons, and dxy + dx²−y² − (dxz + dyz)/2 − dz² is −0.37, with z along the axis of Vzz. These counts move charge from anions to cations, so they compare only between sites with like neighbours, and to about 0.03 electron. A positive imbalance makes Vzz more positive, but uneven p orbitals, which aren't counted, often outweigh it.", "The remaining notes are on the crystal's structure and ground state.", "Where a spin is spread over several atoms, as here, the gap in r²SCAN was typically about half of HSE06's in our tests."]}, "run_times": {"this_property": ["r²SCAN single point with electric field gradients (12 atoms, 144 k-points, spin-polarised): 2.2 min on 4 vCPUs (Intel Xeon).", "r²SCAN single point (12 atoms, 144 k-points, spin-polarised): 90 s on 4 vCPUs (Intel Xeon).", "Together these used 15 vCPU-minutes."]}}